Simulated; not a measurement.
{"formula": "Ba3Ta2O8", "space_group": "R-3m", "property": "Raman spectrum", "method": {"name": "harmonic modes at Γ, from force constants, Born charges and Raman tensors by perturbation theory in r²SCAN, with Placzek's formula for a powder's areas at 532 nm and 300 K, off resonance", "program": "The DFT code, with our own scripts for the modes, their symmetries and their areas", "known_error": "In our tests on 40 insulators, half of 110 measured Raman lines were met within 1.4%, and nine in ten within 7%; none of those crystals had an imaginary mode at Γ."}, "notes": ["Strongest means of largest area. Widths aren't calculated, and a narrow line may stand taller.", "Only a few kinds of bond are examined in naming a mode's motion, so it may also stretch others.", "The values leave out spin–orbit coupling.", "The remaining notes are on the crystal's structure and ground state.", "In a wide-gap oxide of Ti, V, Nb, Ta, Mo or W, the gap in r²SCAN is typically 0 to 15% below the measured edge of absorption, by our tests."], "caution": "Some of these results are doubtful; see the notes after them.", "structure": {"cell": {"a": 6.073, "c": 21.344}, "sites": [["Ba", "3a", 0, 0, 0], ["Ba", "6c", 0, 0, 0.199], ["Ta", "6c", 0, 0, 0.4055], ["O", "6c", 0, 0, 0.3193], ["O", "18h", 0.1662, 0.8338, 0.5656]], "relaxed_in": "r²SCAN", "starting_structure": "a calculated one, made by putting other elements into a structure from the Materials Project or the Crystallography Open Database and relaxing it with the learned potential PET-OMat"}, "values": {"lines_allowed_by_symmetry": 11, "strongest_line_cm-1": null, "strongest_line_percent_of_area": null, "strongest_line_efficiency_1e-9_per_cm_per_sr": null, "total_efficiency_1e-9_per_cm_per_sr": null, "lines": [{"frequency_cm-1": 78, "symmetry": "Eg", "area_percent_of_strongest": null, "kinetic_energy_and_motion": "Ta 56%, Ba 23%, O 21%; shifts TaO₄ groups"}, {"frequency_cm-1": 90, "symmetry": "A1g", "area_percent_of_strongest": null, "kinetic_energy_and_motion": "Ba 47%, Ta 45%"}, {"frequency_cm-1": 95, "symmetry": "Eg", "area_percent_of_strongest": null, "kinetic_energy_and_motion": "Ba 74%, Ta 19%"}, {"frequency_cm-1": 138, "symmetry": "Eg", "area_percent_of_strongest": null, "kinetic_energy_and_motion": "O 98%; turns TaO₄ groups"}, {"frequency_cm-1": 143, "symmetry": "A1g", "area_percent_of_strongest": null, "kinetic_energy_and_motion": "Ba 53%, Ta 39%"}, {"frequency_cm-1": 287, "symmetry": "Eg", "area_percent_of_strongest": null, "kinetic_energy_and_motion": "O 98%; bends TaO₄ groups"}, {"frequency_cm-1": 306, "symmetry": "Eg", "area_percent_of_strongest": null, "kinetic_energy_and_motion": "O 88%; bends TaO₄ groups"}, {"frequency_cm-1": 381, "symmetry": "A1g", "area_percent_of_strongest": null, "kinetic_energy_and_motion": "O 96%; bends TaO₄ groups"}, {"frequency_cm-1": 714, "symmetry": "Eg", "area_percent_of_strongest": null, "kinetic_energy_and_motion": "O 88%; stretches Ta–O antisymmetrically"}, {"frequency_cm-1": 749, "symmetry": "A1g", "area_percent_of_strongest": null, "kinetic_energy_and_motion": "O 88%; stretches Ta–O antisymmetrically"}, {"frequency_cm-1": 875, "symmetry": "A1g", "area_percent_of_strongest": null, "kinetic_energy_and_motion": "O 100%; stretches Ta–O symmetrically"}], "optical_modes_by_where_symmetry_allows_them": {"Raman": "5A1g + 6Eg", "infrared": "5A2u + 6Eu", "neither Raman nor infrared": "A1u + A2g"}, "mean_electronic_permittivity": 3.46}, "ground_state": {"method": "r²SCAN", "program": "dft", "energy_above_hull_meV_per_atom": 51, "magnetic_order": "none"}, "notes_on_the_results": {"notes": ["By the unsettled areas, the line of largest area, at 287 cm⁻¹ and of symmetry Eg, has an efficiency of 185 × 10⁻⁹ per cm and steradian, and 46% of the area of all the lines. Together, they have 401 × 10⁻⁹ per cm and steradian.", "The line at 875 cm⁻¹ is 73% as strong as the strongest, so the calculation's error could make them change places.", "No strongest line or area counts as a value, since the structure is unstable as calculated.", "For the three strongest lines by the unsettled areas, the sites with at least 15% of the kinetic energy are: O2 (94%) in the Eg line at 287 cm⁻¹; O2 (74%) and O1 (26%) in the A1g line at 875 cm⁻¹; Ba2 (74%) and Ta (19%) in the Eg line at 95 cm⁻¹. An element's sites are numbered in the structure's order.", "An imaginary frequency means that in r²SCAN the crystal would distort along that vibration. Moving the atoms along the vibration at 47i cm⁻¹ would lower the space group to R-3.", "An imaginary mode, A2g at 47i cm⁻¹, isn't Raman-active, and so isn't among the lines.", "Its harmonic spectrum, by frozen waves, has a mode of 47i cm⁻¹ at Γ, so the crystal may distort at 0 K, and all of this is for the undistorted structure."]}, "run_times": {"this_property": ["r²SCAN DFPT Γ-point phonons, permittivity and Born charges with their ground state (13 atoms, 50 k-points, further k-points of its own for the field's response): 28 s on 16 vCPUs (AMD EPYC).", "r²SCAN DFPT Raman tensors and χ⁽²⁾ with their ground state (13 atoms, 3×3×3 k-mesh, 4×4×4 k-mesh for the density and further k-points of its own for the field's response): 73 s on 16 vCPUs (Intel Xeon).", "Together these used 27 vCPU-minutes."]}}